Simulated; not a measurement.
{"formula": "Mn22SiC6", "space_group": "Fm-3m", "property": "electric field gradients and quadrupole couplings", "method": {"name": "r²SCAN", "program": "dft", "known_error": "In our tests on 74 crystals, none a known magnet or with a U, 83 quadrupole couplings lay typically 10% from the measured ones, but small ones can be far off, and in four salts with nearly degenerate d orbitals Fe's Mössbauer splittings were mostly 1.6 to 3 times too large."}, "notes": ["The gradients are for atoms at rest. Vzz is the tensor's principal value of largest size. A coupling is the size of eQVzz/h, for the isotope's tabulated quadrupole moment Q (Stone, IAEA, INDC(NDS)-0833, 2021). A site's number counts its element's sites in the structure's order.", "The remaining notes are on the crystal's structure and ground state.", "A non-collinear magnetic order, of which none was calculated, may be lower.", "r²SCAN can give a metal moments that are too large, or that the real one lacks, and can choose the wrong order.", "r²SCAN's large moments on Mn made several metals' volumes over 5% too large in our tests."], "caution": "Some of these results are doubtful; see the notes after them.", "structure": {"cell": {"a": 10.691}, "sites": [["Mn", "8c", 0.25, 0.25, 0.25], ["Mn", "32f", 0.3825, 0.3825, 0.3825], ["Mn", "48h", 0, 0.169, 0.169], ["Si", "4a", 0, 0, 0], ["C", "24e", 0.2888, 0, 0]], "relaxed_in": "r²SCAN", "starting_structure": "a calculated one from the Alexandria database"}, "values": {"sites": {"Mn1": {"Vzz_1e21_V_per_m2": -0.63, "asymmetry": 0.0, "Vzz_axis": "along ⟨111⟩ (towards a neighbouring Mn)", "isotope": "55Mn", "quadrupole_coupling_size_MHz": 5.02, "highest_NQR_line_MHz": 1.5}, "Mn2": {"Vzz_1e21_V_per_m2": 3.77, "asymmetry": 0.0, "isotope": "55Mn", "quadrupole_coupling_size_MHz": 30.1, "highest_NQR_line_MHz": 9.03}, "Mn3": {"Vzz_1e21_V_per_m2": -2.64, "asymmetry": 0.97, "isotope": "55Mn", "quadrupole_coupling_size_MHz": 21.0, "highest_NQR_line_MHz": 5.59}, "Si": {"Vzz_1e21_V_per_m2": 0.46, "asymmetry": 0.0}, "C": {"Vzz_1e21_V_per_m2": 0.76, "asymmetry": 0.48}}}, "ground_state": {"method": "r²SCAN", "program": "dft", "energy_above_hull_meV_per_atom": 86, "magnetic_order": "antiferromagnetic"}, "notes_on_the_results": {"notes": ["By Löwdin's projections, Mn1's d orbitals hold 5.57 electrons, and dxy + dx²−y² − (dxz + dyz)/2 − dz² is −0.05, with z along the axis of Vzz; Mn2's d orbitals hold 5.91 electrons, and dxy + dx²−y² − (dxz + dyz)/2 − dz² is +0.04, with z along the axis of Vzz; Mn3's d orbitals hold 5.86 electrons, and dxy + dx²−y² − (dxz + dyz)/2 − dz² is −0.17, with z along the axis of Vzz. These counts move charge from anions to cations, so they compare only between sites with like neighbours, and to about 0.03 electron. A positive imbalance makes Vzz more positive, but uneven p orbitals, which aren't counted, often outweigh it.", "The structure's symmetry would allow no gradient at Mn1, but the magnetic order, or a distortion too slight to be shown, breaks that symmetry.", "At Si and C, a coarser mesh of k-points may change the gradient by up to a quarter, or by 0.04 × 10²¹ V/m² where it is small.", "The gradients are those of the magnetic state, whose order, uneven filling of the orbitals or slight distortion can give a site a gradient or an asymmetry that the structure's symmetry forbids. Where it makes a site's atoms differ, the largest is given. Vzz runs from ±1.10 to 2.64 at Mn3. An NQR line leaves out the hyperfine field of that order, which would split it.", "Where the asymmetry is near 1, Vzz's sign and axis say little.", "The remaining notes are on the crystal's structure and ground state.", "In its magnetic order, a distortion strains the crystal by up to 2.0% and shifts atoms by up to 0.07 Å, which is averaged out in the structure that is given."]}, "run_times": {"this_property": ["r²SCAN single point with electric field gradients, 2 runs (29 atoms, spin-polarised): 80 s (6×6×6 k-mesh) and 4.6 min (7×7×7 k-mesh) on 16 vCPUs.", "r²SCAN single point (29 atoms, 324 k-points, spin-polarised): 5.2 min on 16 vCPUs (Intel Xeon).", "Together these used 3.0 vCPU-hours."]}}